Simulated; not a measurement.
{"formula": "C4H6Ag2F6O7S2", "space_group": "P-1", "property": "relaxed structure and formation energy", "method": {"name": "r²SCAN+rVV10", "program": "dft", "known_error": "On molecular and organic crystals with hydrogen in our tests, none with a Hubbard U, it put 14 formation energies 0.1 eV per atom below their measured enthalpies, and made volumes 5% too small, on average. Its competing phases and elements may have used any of our builds. Put on one zero, their energies agreed within 0.13 meV per atom in nine of ten, but about one magnetic run in fifty ended in another state."}, "notes": ["The hull is built from a list of measured and predicted phases of these elements, in the same method. Most of those were relaxed by a learned potential and then loosely by DFT, which in a few left the potential's cell as it was.", "In our tests the cohesive energies of 22 transition metals missed by 0.4 eV per atom on average, and a compound carries its elements' errors in proportion.", "The formation energy leaves out zero-point energy, which matters with so much hydrogen.", "An organic compound can lie far above the hull and still keep, since its bonds change only over high barriers.", "The groups are judged by their atoms' distances, and leave out bonds to metals.", "A label such as Ag1 counts that element's sites, in the structure's order.", "Our list of phases has no other structure of this formula, so none was compared.", "r²SCAN+rVV10 puts Cu's and Ag's filled d levels too high, so such a compound's gap is typically 0.8 to 1.5 eV too narrow, and can close."], "structure": {"cell": {"a": 5.207, "b": 11.081, "c": 11.832, "alpha": 116.95, "beta": 91.65, "gamma": 97.73}, "sites": [["Ag", "2i", 0.0353, 0.1485, 0.029], ["Ag", "2i", 0.3651, 0.6903, 0.9964], ["H", "2i", -0.0089, 0.4448, 0.3395], ["H", "2i", 0.111, 0.2949, 0.3208], ["H", "2i", 0.2048, 0.4324, 0.1331], ["H", "2i", 0.2257, 0.4543, 0.4555], ["H", "2i", 0.4344, 0.5452, 0.3163], ["H", "2i", 0.4483, 0.6062, 0.7054], ["C", "2i", 0.0415, 0.2439, 0.6564], ["C", "2i", 0.1632, 0.4049, 0.3535], ["C", "2i", 0.3799, 0.4352, 0.2836], ["C", "2i", 0.4032, 0.8865, 0.6537], ["O", "2i", -0.0036, 0.7329, 0.1155], ["O", "2i", 0.0591, 0.4774, 0.86], ["O", "2i", 0.241, 0.0477, 0.1572], ["O", "2i", 0.3046, 0.371, 0.1471], ["O", "2i", 0.3267, 0.8357, 0.8464], ["O", "2i", 0.3869, 0.0757, 0.887], ["O", "2i", 0.4254, 0.3558, 0.8411], ["S", "2i", 0.1445, 0.3464, 0.8288], ["S", "2i", 0.4771, 0.9435, 0.8257], ["F", "2i", 0.1199, 0.1231, 0.6115], ["F", "2i", 0.1443, 0.3106, 0.5941], ["F", "2i", 0.1523, 0.8881, 0.6305], ["F", "2i", 0.2174, 0.7749, 0.3636], ["F", "2i", 0.4518, 0.0312, 0.3819], ["F", "2i", 0.4502, 0.7585, 0.5862]], "relaxed_in": "r²SCAN+rVV10", "before_relaxation": {"source": "a measured one from the Crystallography Open Database", "space_group": "P-1", "cell": {"a": 5.345, "b": 11.31, "c": 12.004, "alpha": 116.87, "beta": 90.46, "gamma": 99.59}, "sites": [["Ag", "2i", 0.0458, 0.147, 0.0237], ["Ag", "2i", 0.3833, 0.6796, 0.9959], ["H", "2i", 0.0342, 0.4602, 0.3471], ["H", "2i", 0.0998, 0.3185, 0.3246], ["H", "2i", 0.22, 0.419, 0.144], ["H", "2i", 0.234, 0.4547, 0.4439], ["H", "2i", 0.4506, 0.5293, 0.3118], ["H", "2i", 0.4803, 0.6111, 0.7085], ["C", "2i", 0.029, 0.24, 0.6659], ["C", "2i", 0.169, 0.4148, 0.3555], ["C", "2i", 0.3811, 0.4318, 0.2804], ["C", "2i", 0.4126, 0.8892, 0.6641], ["O", "2i", 0.0181, 0.7281, 0.1085], ["O", "2i", 0.0521, 0.471, 0.8574], ["O", "2i", 0.2566, 0.0478, 0.1487], ["O", "2i", 0.2958, 0.3721, 0.1478], ["O", "2i", 0.3127, 0.8416, 0.8517], ["O", "2i", 0.3943, 0.0757, 0.8896], ["O", "2i", 0.3973, 0.3547, 0.8458], ["S", "2i", 0.1263, 0.345, 0.8325], ["S", "2i", 0.4726, 0.9457, 0.8318], ["F", "2i", 0.0808, 0.1193, 0.6284], ["F", "2i", 0.1515, 0.2951, 0.6], ["F", "2i", 0.1677, 0.8822, 0.6363], ["F", "2i", 0.2159, 0.771, 0.3577], ["F", "2i", 0.4506, 0.0263, 0.3696], ["F", "2i", 0.4668, 0.7675, 0.5983]]}}, "values": {"formation_energy_eV_per_atom": -1.044, "energy_above_hull_meV_per_atom": 255, "cohesive_energy_eV_per_atom": 4.1, "band_gap_eV": 3.34, "gap_is_direct": false, "least_direct_gap_eV": 3.44, "density_g_per_cm3": 3.1, "volume_Å3_per_atom": 11.11, "magnetic_order": "none", "covalent_groups_of_non_metals_per_formula_unit": {"C2H6O": 1, "CF3O3S": 2}, "dimensions_of_bonding": 2, "is_polar": false, "nearest_neighbours_Å": {"H–O": 0.98, "H–C": 1.09, "C–F": 1.33, "O–S": 1.45, "Ag–O": 2.39}, "neighbours": {"Ag1": "6 O at 2.40 to 2.60 Å and 2 Ag at 3.01 Å [AgO₆ octahedron, angles 75 to 113°]", "Ag2": "6 O (5 at 2.39 to 2.47 and 1 at 2.91 Å) and 1 Ag at 3.01 Å [AgO₆ octahedron, uneven bonds, angles 70 to 105°; 2 more O at 3.37 to 3.42 Å]", "H1, H2, H4, H5 and H6": "1 C at 1.09 Å", "H3": "1 O at 0.98 Å, facing 1 O at 1.79 Å (O–H···O 158°)", "C1 and C4": "3 F at 1.33 to 1.34 Å and 1 S at 1.85 Å", "C2": "3 H at 1.09 Å and 1 C at 1.51 Å", "C3": "2 H at 1.09 Å (109° apart), 1 O at 1.45 Å and 1 C at 1.51 Å (O–C–C 111°)", "O1, O3 and O6": "1 S at 1.46 Å and 2 Ag at 2.39 to 2.60 Å", "O2 and O7": "1 S at 1.45 to 1.46 Å and 1 Ag at 2.46 to 2.47 Å (S–O–Ag 118 to 120°)", "O4": "1 H at 0.98 Å, 1 C at 1.45 Å and 2 Ag at 2.40 and 2.42 Å", "O5": "1 S at 1.46 Å and 2 Ag at 2.40 and 2.91 Å", "S1 and S2": "3 O at 1.45 to 1.46 Å and 1 C at 1.85 Å", "F1, F2, F3, F4, F5 and F6": "1 C at 1.33 to 1.34 Å"}, "lowest_mixture_of_other_formulas": [{"formula": "HF", "space_group": "Cmc2_1", "share_of_atoms": 0.444, "formation_energy_eV_per_atom": -1.678, "structure_is_from": "our own calculations"}, {"formula": "CO2", "space_group": "Pa-3", "share_of_atoms": 0.389, "formation_energy_eV_per_atom": -1.384, "structure_is_from": "the Materials Project"}, {"formula": "AgS2", "space_group": "Pa-3", "share_of_atoms": 0.074, "formation_energy_eV_per_atom": -0.093, "structure_is_by_analogy": true}, {"formula": "Ag2S", "space_group": "P2_1/c", "share_of_atoms": 0.074, "formation_energy_eV_per_atom": -0.107, "structure_is_from": "the Materials Project"}, {"formula": "C", "share_of_atoms": 0.018}], "energy_above_that_mixture_meV_per_atom": 255}, "measured": ["Measured at 173 K: a = 5.345 Å, b = 11.310 Å, c = 12.004 Å, α = 116.87°, β = 90.46° and γ = 99.59° (Côté et al., Inorganic Chemistry, 2002; COD 4317429). The relaxed volume is 5.6% smaller. In the measured cell, the relaxed fractional coordinates put the farthest atom 0.30 Å from its measured place.", "Measured: volume 11.77 Å³/atom (173 K, diffraction)."], "notes_on_the_results": {"notes": ["DFT reaches this structure both by itself and after a learned potential has taken the relaxation's first steps. No distortion of lower symmetry was looked for, except any that an order of spins or orbitals brings, so the crystal may be unstable against one.", "Its volume ends 6% smaller than in the measured structure from which it began. The calculation leaves out thermal and zero-point expansion.", "Through its 6 O, Ag1 shares edges with 3 Ag, and corners with 5 S. Through its 6 O, Ag2 shares edges with 2 Ag, and corners with 5 S. Through its 3 O, S1 shares corners with 4 Ag. Through its 3 O, S2 shares corners with 6 Ag. That count leaves out C and F.", "The strongest bonds, judged by their lengths, form layers, and the shortest contact between those is H–H at 2.54 Å. Between atoms other than H it is F–F at 2.80 Å.", "The formation energy is relative to fcc Ag, H₂ molecules, graphite, O₂ molecules, orthorhombic S₈ and F₂ molecules.", "The relaxed crystal is itself among the listed phases, and the Materials Project or the COD lists a sample in its space group.", "No moments survive from a start with parallel spins.", "The band gap is indirect, from a point near k = (0.38, 0.33, −0.5) to the zone-boundary point k = (0, 0, 0.5). The least direct gap lies at Γ. Here k is in the reciprocal axes of the conventional cell."]}, "run_times": {"relaxation_and_ground_state": ["The learned potential PET-MAD, first guess at the structure, which DFT may not use (54 atoms): 30 s on 4 vCPUs (AMD EPYC).", "r²SCAN+rVV10 single point, 2 runs (54 atoms, 16 k-points, spin-polarised): 17 to 21 s each on 16 vCPUs (AMD EPYC).", "r²SCAN+rVV10 relaxation, 3 runs (54 atoms): from 26 s (12 k-points, 12 steps) to 56 s (16 k-points, 13 steps) on 16 vCPUs (AMD EPYC), summing to 2.0 min.", "r²SCAN+rVV10 single point with band energies, 2 runs (54 atoms, 16 k-points): 26 s (bands at 44 k-points) and 46 s (bands at 82 k-points) on 16 vCPUs (AMD EPYC).", "Together these used 64 vCPU-minutes."]}}